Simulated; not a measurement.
{"material": "HfO2, as a (011) film at -2% biaxial strain", "wanted": "its permittivity, stiffness and piezoelectric constants", "series": ["HfO2, in a cell of 32 formula units, as a film at -2% strain: the film's plane changes", "Fluorite oxides, in a cell of 32 formula units, as a (011) film at -2% strain: the host changes", "HfO2, in a cell of 32 formula units, as a (011) film: the strain changes"], "method": "Plane-wave PAW DFT in our DFT code, at 0 K, in a neutral periodic cell of 32 formula units, Hf32O64, with a smooth cutoff centred at 570 eV (510 in HSE06). Structures were searched with the learned potential PET-MAD, and relaxed on the forces of r²SCAN+rVV10. The film is a bulk cell with no surfaces, whose plane is held at this strain from the same composition's stress-free polar phase (positive is tensile). It can stretch and shear out of that plane. The other phases are clamped to that plane, each in the lowest of the orientations that fit it best. One that wasn't found may last in an orientation that fits less well. Values in r²SCAN, PBEsol and LDA are each relaxed again in that functional, on its own lattice. Gaps are between the last filled and the first empty level on four k-points that include Γ, after a search for lower electronic states, and HSE06's are on the r²SCAN+rVV10 structures. Optical permittivities and Born charges are by perturbation theory, on k-points that our DFT code refines. The ions' harmonic response, the stiffness and the Berry phases are by finite differences on the k-point (¼, ¼, ¼).", "definitions": "Permittivities are relative and at fixed strain, stiffnesses are at fixed field, and piezoelectric constants are the proper ones. All are those of one domain, with no part from moving walls, hopping defects or a change of phase. Axes 1, 2 and 3 are x, y and z, which lie along or near each cell's a, b and c. In the polar phase a is the long axis, and c points along the polarisation as counted from the fluorite structure. The tetragonal phase has a cell like the fluorite's, and its fourfold axis is that of its largest shift, which is usually a. d33f is along the normal of the film, with the plane across it clamped. A mean is a third of the trace. Stiffnesses are the slopes of the stress in the strained state, and C13 is that of σ3. The effective polar frequency is that at which one vibration with all the Born charges' strength would give the ions' part of the permittivity. The shifts are means along axis 3, for a field or a strain along it, and linearity is tested only there. Coordinations are Hoppe's effective ones.", "known_errors": ["Mean errors of r²SCAN+rVV10 against measurements at room temperature, with marks that were set beforehand: monoclinic and polar fluorites' static permittivity, 17% on 4 values (mark 25%); bulk yttria-stabilised zirconia's static permittivity, 21% on 4 values (mark 20%) and 44% on 1 change with doping, which misses; doped tetragonal and cubic films' static permittivity, 41% on 6 values (mark 25%), which misses; yttria-stabilised zirconia's optical permittivity, 9% on 1 value (mark 10%).", "For HfO2 and its alloys alone, the sizes were off by these amounts: static permittivity −31 to +145% (8 values).", "For ZrO2 and its alloys alone, the sizes were off by these amounts: static permittivity −11 to +27% (6 values); optical permittivity +9% (1 value).", "Laboratories differ by up to about half on these permittivities. Stiffnesses, piezoelectric constants, strained films and uncompensated vacancies weren't checked against measurements.", "Against denser k-meshes, in one or two doped cells, the semilocal permittivities, stiffnesses and e33 moved by 0.2% at most, and the shears' e by under 2%, but the one k-point splits tetragonal HfO2's two equal principal values by up to 6%.", "In 16 polar cells VASP, along our DFT code's patterns of shifts, differed on average by 2.9% in the ions' part of ε33, 3.7% in e33 and 0.6% in C33.", "In 3 doped hafnias, the standard deviation between two or three quasi-random arrangements was 0 to 2% in the monoclinic phase's mean static permittivity, 1 to 5% in the polar one's, 18 to 39% in the tetragonal one's and 7 to 43% in e33.", "In 5 doped zirconias, the standard deviation between two or three quasi-random arrangements was 0 to 1% in the monoclinic phase's mean static permittivity, 1 to 10% in the polar one's, 2 to 7% in the tetragonal one's and 3 to 32% in e33."], "phases": {"polar orthorhombic (Pca2₁)": {"mean_static_permittivity": {"r²SCAN+rVV10": 19.9, "r²SCAN": 20.4, "PBEsol": 21.2, "LDA": 20.2}, "static_permittivity_normal_to_the_film": {"r²SCAN+rVV10": 21.7, "r²SCAN": 22.3, "PBEsol": 23.0, "LDA": 21.8}, "static_permittivity_11_22_33": {"r²SCAN+rVV10": [17.5, 21.9, 20.4], "r²SCAN": [17.9, 22.7, 20.8], "PBEsol": [18.5, 23.8, 21.2], "LDA": [17.8, 22.7, 20.2]}, "mean_optical_permittivity": {"r²SCAN+rVV10": 4.75, "r²SCAN": 4.73, "PBEsol": 5.15, "LDA": 5.17}, "e33_C_per_m2": {"r²SCAN+rVV10": -1.45, "r²SCAN": -1.24, "PBEsol": -1.37, "LDA": -1.59}, "e31_C_per_m2": {"r²SCAN+rVV10": -0.99, "r²SCAN": -1.09, "PBEsol": -0.96, "LDA": -0.84}, "e32_C_per_m2": {"r²SCAN+rVV10": -1.28, "r²SCAN": -1.24, "PBEsol": -1.23, "LDA": -1.23}, "e15_C_per_m2": {"r²SCAN+rVV10": -0.03, "r²SCAN": -0.05, "PBEsol": -0.03, "LDA": 0.0}, "e24_C_per_m2": {"r²SCAN+rVV10": 0.79, "r²SCAN": 0.8, "PBEsol": 0.84, "LDA": 0.86}, "d33f_pm_per_V": {"r²SCAN+rVV10": -0.64, "r²SCAN": -0.39, "PBEsol": -0.43, "LDA": -0.64}, "C11_C22_C33_GPa": {"r²SCAN+rVV10": [473, 452, 423], "r²SCAN": [460, 451, 430], "PBEsol": [450, 431, 405], "LDA": [481, 452, 416]}, "C23_C13_C12_GPa": {"r²SCAN+rVV10": [151, 148, 193], "r²SCAN": [151, 143, 185], "PBEsol": [148, 145, 186], "LDA": [157, 160, 205]}, "C44_C55_C66_GPa": {"r²SCAN+rVV10": [99, 110, 154], "r²SCAN": [97, 105, 150], "PBEsol": [91, 102, 145], "LDA": [96, 110, 155]}, "gap_eV": {"r²SCAN+rVV10": 4.97, "r²SCAN": 4.98, "PBEsol": 4.37, "LDA": 4.34, "HSE06": 6.14}, "lattice_constants_A": {"r²SCAN+rVV10": [5.126, 5.023, 5.033], "r²SCAN": [5.142, 5.034, 5.047], "PBEsol": [5.124, 5.023, 5.032], "LDA": [5.079, 4.984, 4.988]}, "what_explains_them_in_r²SCAN+rVV10": {"angles_deg": [87.8, 90.0, 90.0], "volume_per_cation_site_A3": 32.37, "density_g_per_cm3": 10.796, "by_element": {"Hf": {"coordination": 6.8, "bond_A": 2.119, "bader_charge_e": 2.73, "mean_born_charge_e": 5.21, "shift_against_O_pm_per_MV_per_cm": 0.62, "shift_against_O_pm_per_percent_of_strain": -1.06}, "O": {"coordination": 3.4, "bond_A": 2.117, "bader_charge_e": -1.36, "mean_born_charge_e": -2.61}}, "mean_stress_in_the_plane_GPa": -8.5, "anions'_mean_polar_shift_A": 0.298, "effective_polar_frequency_per_cm": 326, "ions'_part_of_the_permittivity_33": {"linear": 15.8, "between fields of ±1 MV/cm": 15.8}, "with_the_ions_clamped": {"e33_C_per_m2": 0.64, "C33_GPa": 479}, "ions'_part_of_e33_C_per_m2": {"linear": -2.09, "between strains of ±0.5%": -2.09}}}, "tetragonal (P4₂/nmc)": {"not_found": "It distorted past our own limits for counting it as that phase. It ended 0.42 Å rms from the pure tetragonal phase, with 16 atoms over 0.7 Å from its sites, and 29% of the way to the antipolar phase."}, "monoclinic (P2₁/c)": {"orientation": "It has its long axis (when stress-free) at about 45° to the film's normal, its twofold axis in the film's plane and the normal within its acute angle.", "mean_static_permittivity": {"r²SCAN+rVV10": 19.4, "r²SCAN": 20.1, "PBEsol": 20.4, "LDA": 19.2}, "static_permittivity_normal_to_the_film": {"r²SCAN+rVV10": 16.9, "r²SCAN": 17.3, "PBEsol": 17.9, "LDA": 17.1}, "static_permittivity's_principal_values": {"r²SCAN+rVV10": [14.9, 19.7, 23.6], "r²SCAN": [15.3, 20.5, 24.5], "PBEsol": [15.7, 20.6, 24.9], "LDA": [15.0, 19.4, 23.3]}, "mean_optical_permittivity": {"r²SCAN+rVV10": 4.56, "r²SCAN": 4.54, "PBEsol": 4.94, "LDA": 4.96}, "gap_eV": {"r²SCAN+rVV10": 4.79, "r²SCAN": 4.83, "PBEsol": 4.19, "LDA": 4.15, "HSE06": 5.92}, "lattice_constants_A": {"r²SCAN+rVV10": [5.126, 5.115, 5.37], "r²SCAN": [5.142, 5.126, 5.384], "PBEsol": [5.124, 5.116, 5.368], "LDA": [5.079, 5.076, 5.32]}, "what_explains_them_in_r²SCAN+rVV10": {"angles_deg": [83.3, 90.0, 90.0], "volume_per_cation_site_A3": 34.96, "density_g_per_cm3": 9.997, "by_element": {"Hf": {"coordination": 6.5, "bond_A": 2.127, "bader_charge_e": 2.73, "mean_born_charge_e": 5.16, "shift_against_O_pm_per_MV_per_cm": 0.45}, "O": {"coordination": 3.3, "bond_A": 2.13, "bader_charge_e": -1.37, "mean_born_charge_e": -2.58}}, "mean_stress_in_the_plane_GPa": 4.6, "effective_polar_frequency_per_cm": 319, "ions'_part_of_the_permittivity_33": {"linear": 11.3, "between fields of ±1 MV/cm": 11.3}}}}, "changes": {"from": "HfO2, as a (011) film at 0% biaxial strain", "the polar phase's static permittivity normal to the film": {"r²SCAN+rVV10": -0.4, "r²SCAN": -0.5, "PBEsol": -0.4, "LDA": -0.3, "methods_agree_on_the_sign": "yes"}, "the polar phase's e33, in C/m²": {"r²SCAN+rVV10": -0.05, "r²SCAN": 0.04, "PBEsol": -0.03, "LDA": -0.12, "methods_agree_on_the_sign": "no"}, "the polar phase's d33 with its plane clamped, in pm/V": {"r²SCAN+rVV10": 0.81, "r²SCAN": 0.98, "PBEsol": 0.9, "LDA": 0.67, "methods_agree_on_the_sign": "yes"}, "the monoclinic phase's static permittivity normal to the film, with its long axis (when stress-free) at about 45° to the film's normal, its twofold axis in the film's plane and the normal within its acute angle": {"r²SCAN+rVV10": -1.4, "r²SCAN": -1.8, "PBEsol": -1.5, "LDA": -1.1, "methods_agree_on_the_sign": "yes"}}, "r²SCAN+rVV10_structure_of_the_polar_phase": {"cell_A": [[10.253, 0.0, 0.0], [0.0, 10.045, 0.178], [0.0, 0.209, 10.063]], "fractional_positions": {"Hf": "0.9847 0.9911 0.9990; 0.9847 0.9911 0.4990; 0.0165 0.7588 0.7511; 0.0165 0.7588 0.2511; 0.9847 0.4911 0.9990; 0.9847 0.4911 0.4990; 0.0165 0.2588 0.7511; 0.0165 0.2588 0.2511; 0.7653 0.9911 0.7490; 0.7653 0.9912 0.2490; 0.7335 0.7588 0.0011; 0.7335 0.7588 0.5011; 0.7653 0.4912 0.7490; 0.7653 0.4911 0.2490; 0.7335 0.2588 0.0011; 0.7335 0.2588 0.5011; 0.4847 0.9911 0.9990; 0.4847 0.9911 0.4990; 0.5165 0.7588 0.7511; 0.5165 0.7588 0.2511; 0.4847 0.4911 0.9990; 0.4847 0.4911 0.4990; 0.5165 0.2588 0.7511; 0.5165 0.2588 0.2511; 0.2653 0.9912 0.7490; 0.2653 0.9911 0.2490; 0.2335 0.7588 0.0011; 0.2335 0.7588 0.5011; 0.2653 0.4911 0.7490; 0.2653 0.4912 0.2490; 0.2335 0.2588 0.0011; 0.2335 0.2588 0.5011", "O": "0.8698 0.8524 0.8744; 0.8802 0.8524 0.6244; 0.8698 0.8524 0.3744; 0.8802 0.8524 0.1244; 0.9348 0.5860 0.8152; 0.8153 0.5860 0.5652; 0.9348 0.5860 0.3153; 0.8153 0.5860 0.0652; 0.8698 0.3524 0.8744; 0.8802 0.3524 0.6244; 0.8698 0.3524 0.3744; 0.8802 0.3524 0.1244; 0.9348 0.0860 0.8153; 0.8153 0.0860 0.5652; 0.9348 0.0860 0.3153; 0.8153 0.0860 0.0652; 0.6185 0.8946 0.8739; 0.6315 0.8946 0.6239; 0.6185 0.8946 0.3739; 0.6315 0.8946 0.1239; 0.6862 0.6609 0.8181; 0.5638 0.6609 0.5682; 0.6862 0.6609 0.3181; 0.5638 0.6609 0.0682; 0.6185 0.3946 0.8739; 0.6315 0.3946 0.6239; 0.6185 0.3946 0.3739; 0.6315 0.3946 0.1239; 0.6862 0.1609 0.8181; 0.5638 0.1609 0.5682; 0.6862 0.1609 0.3181; 0.5638 0.1609 0.0682; 0.3698 0.8524 0.8744; 0.3802 0.8524 0.6244; 0.3698 0.8524 0.3744; 0.3802 0.8524 0.1244; 0.4348 0.5860 0.8153; 0.3153 0.5860 0.5652; 0.4348 0.5860 0.3153; 0.3153 0.5860 0.0652; 0.3698 0.3524 0.8744; 0.3802 0.3524 0.6244; 0.3698 0.3524 0.3744; 0.3802 0.3524 0.1244; 0.4348 0.0860 0.8153; 0.3153 0.0860 0.5652; 0.4348 0.0860 0.3153; 0.3153 0.0860 0.0652; 0.1185 0.8946 0.8739; 0.1315 0.8946 0.6239; 0.1185 0.8946 0.3739; 0.1315 0.8946 0.1239; 0.1862 0.6609 0.8181; 0.0638 0.6609 0.5682; 0.1862 0.6609 0.3181; 0.0638 0.6609 0.0682; 0.1185 0.3946 0.8739; 0.1315 0.3946 0.6239; 0.1185 0.3946 0.3739; 0.1315 0.3946 0.1239; 0.1862 0.1609 0.8181; 0.0638 0.1609 0.5682; 0.1862 0.1609 0.3181; 0.0638 0.1609 0.0682"}}, "run_times": ["one phase's search with PET-MAD, and its r²SCAN+rVV10 relaxations in our DFT code, 3 runs (96 atoms): 83 to 106 s each on 4 vCPUs (AMD EPYC).", "one phase's r²SCAN+rVV10 relaxations in our DFT code as a clamped film, with starts and steps from PET-MAD, 3 runs (96 atoms): 79 to 987 s each on 8 vCPUs (Intel Xeon).", "r²SCAN+rVV10 relaxations and responses to fields and strains, for 2 phases, in our DFT code (96 atoms): 2,385 s on 16 vCPUs (AMD EPYC).", "the phases relaxed again in r²SCAN, in our DFT code, with steps from PET-MAD (96 atoms): 201 s on 8 vCPUs (AMD EPYC).", "r²SCAN relaxations and responses to fields and strains, for 2 phases, in our DFT code (96 atoms): 2,653 s on 16 vCPUs (Intel Xeon).", "the phases relaxed again in PBEsol, in our DFT code, with steps from PET-MAD (96 atoms): 407 s on 8 vCPUs (Intel Xeon).", "PBEsol relaxations and responses to fields and strains, for 2 phases, in our DFT code (96 atoms): 2,216 s on 16 vCPUs (Intel Xeon).", "the phases relaxed again in LDA, in our DFT code, with steps from PET-MAD (96 atoms): 177 s on 8 vCPUs (AMD EPYC).", "LDA relaxations and responses to fields and strains, for 2 phases, in our DFT code (96 atoms): 1,342 s on 16 vCPUs (Intel Xeon).", "HSE06 single points in our DFT code, with a search for lower electronic states (96 atoms): 1,107 s on 16 vCPUs (Intel Xeon)."]}